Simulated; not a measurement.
{"formula": "In5Bi3", "space_group": "I4/mcm", "property": "electron–phonon coupling and superconductivity", "method": {"name": "An attempt at harmonic phonons and their coupling to the electrons by linear response in r²SCAN, without spin–orbit coupling", "program": "dft", "known_error": "In our tests, several metals that have been made had an imaginary phonon in PBEsol, and of the 48 that didn't, three had one in r²SCAN."}, "notes": ["The second relaxation and the linear response have no dispersion forces."], "values": {"electron_phonon_coupling_lambda": null, "superconducting_temperature_K": null}, "structure": {"cell": {"a": 8.425, "c": 12.701}, "sites": [["In", "4c", 0, 0, 0], ["In", "16l", 0.1449, 0.6449, 0.1662], ["Bi", "4a", 0, 0, 0.25], ["Bi", "8h", 0.3455, 0.8455, 0]], "relaxed_in": "r²SCAN+rVV10", "starting_structure": "a calculated one from the Materials Project"}, "measured": ["The measured superconducting critical temperature is 4.1 K, on a single crystal (quoted by Gandhi and Wu, Scientific Reports, 2017)."], "ground_state": {"method": "r²SCAN+rVV10", "program": "dft", "energy_above_hull_meV_per_atom": 54, "magnetic_order": "none"}, "notes_on_the_results": {"notes": ["No value is given. In r²SCAN it has an imaginary harmonic phonon, of 1.8i meV at q = (0.5, 0.5, 0) in the reciprocal axes of the cell that is given, which is small enough to be an error of the meshes or the functional. In that phonon, Bi has 75% of the atoms' mean square displacement and In 25%. That displacement is 61% in the plane of a and b and 39% along c. Of the mean square motion between Bi and its nearest neighbours (In), 23% is along the bonds and the rest across them. There were 2 runs, in which the phonons' mesh, the k-points and the Fermi surface's mesh stood for supercells of the following widths. At 12, 36 and 95 Å, a calculated phonon was imaginary, at 1.9i meV. At 12, 48 and 95 Å, a calculated phonon was imaginary, at 1.8i meV. For the linear response, the crystal was first relaxed again in r²SCAN, where its volume is 2.5% larger and its cell's proportions change by 3%. Spin–orbit coupling is left out, which may matter with Bi."]}, "run_times": {"this_property": ["r²SCAN single point, 2 runs (16 atoms): 10 s (3×3×3 k-mesh) and 27 s (200 k-points) on 4 vCPUs.", "r²SCAN relaxation (16 atoms, 5×5×5 k-mesh, 7 steps): 9 s on 16 vCPUs (AMD EPYC).", "r²SCAN DFPT electron–phonon coupling with its ground state, Boltzmann resistivity and Eliashberg equations, completed despite an imaginary phonon, 2 runs (16 atoms, 4-point q-mesh, 2,048-point fine k- and q-mesh): 40 min (108 k-points) and 47 min (256 k-points) on 60 vCPUs (Intel Xeon).", "Together these used 87 vCPU-hours."]}}